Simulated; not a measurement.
{"formula": "Ba2AuP", "space_group": "R-3m", "property": "refractive index and optical absorption", "method": {"name": "r²SCAN+rVV10 by independent particles, moved to HSE06's gap, without excitons, local fields, phonons or spin–orbit coupling", "program": "dft", "known_error": "In our tests on 54 crystals with direct gaps over 1.2 eV, it missed the refractive index measured below the gap by 3% on average, while Abbe numbers were about a quarter too high, and absorption near the edge was often only half the measured."}, "notes": ["If p, d or f levels of Au form a band edge, spin–orbit coupling mixes them, which can brighten a weak or forbidden transition, though not one that parity forbids.", "The onsets share the error of HSE06's gap. In our tests on 150 semiconductors to which it gave 1 to 4 eV, HSE06 missed the measured gap by 0.3 eV on average, and was up to about 1 eV too narrow in ionic ones.", "Coordinates of k are in the reciprocal axes of the conventional cell."], "caution": "Some of these results are doubtful; see the notes after them.", "structure": {"cell": {"a": 4.684, "c": 22.633}, "sites": [["Ba", "6c", 0, 0, 0.2408], ["Au", "3a", 0, 0, 0], ["P", "3b", 0, 0, 0.5]], "relaxed_in": "r²SCAN+rVV10", "starting_structure": "a calculated one from the Alexandria database"}, "values": {"refractive_index_at_long_wavelengths": 3.08, "electronic_permittivity": 9.48, "refractive_index_at_589_nm": 3.9, "refractive_index_at_589_nm_by_polarisation": {"across c": 3.9, "along c": 4.03}, "birefringence_at_long_wavelengths": 0.158, "birefringence_at_589_nm": 0.138, "abbe_number": null, "onset_of_direct_absorption_at_1_per_μm_eV": 1.18, "onset_above_band_gap_eV": 0.02, "onset_of_direct_absorption_at_10_per_μm_eV": 1.79, "direct_absorption_at_589_nm_per_μm": 21, "efficiency_of_an_ideal_solar_cell_0.5_μm_thick_by_direct_absorption_percent": 32.4}, "ground_state": {"method": "r²SCAN+rVV10", "program": "dft", "energy_above_hull_meV_per_atom": 82, "magnetic_order": "none"}, "notes_on_the_results": {"notes": ["Every transition is moved up by 0.35 eV, which makes the least direct gap 1.16 eV, as in HSE06. That is also its band gap.", "The transition across r²SCAN+rVV10's least direct gap, at the zone-boundary point k = (0.5, 0, 0.5), is weak: its Kane energy 2|p|²/m is 0.76 eV, as a mean over polarisations (1.0 across c and 0.29 along c). That is summed over the 2 transitions within about 0.03 eV of the lowest. The first transition at that point whose mean Kane energy is 1 eV or more lies 0.59 eV higher.", "The polarisations' onsets lie close together: their spread, from where one reaches 1 per μm to where all do, is 0.06 eV.", "Up to 8 eV, the mean ε₂, smoothed by 0.1 eV, has peaks of 16 at 2.5 eV, 5.9 at 4.3 eV and 6.0 at 6.8 eV.", "Light of 589 nm lies above the direct gap, so the index there is the real part of a complex one, which we haven't tested and which can change fast with the wavelength. The mean index doesn't rise from 656 nm to 486, where it is 3.83 and 3.53, so it has no Abbe number.", "Sunlight (AM1.5G) offers 42.1 mA/cm² above the band gap of 1.16 eV, of which a film 500 nm thick on a mirror, with no reflection at its front, absorbs 40.8. With only the radiative loss of a perfect absorber with that gap, a film's efficiency would be 32.4%.", "Spin–orbit coupling, which is left out, narrows the least direct gap by 0.10 eV, and may move the onsets by as much.", "The remaining notes are on the crystal's structure and ground state.", "Another structure of this formula, one built by analogy with a form of Ba₂AuAs, in space group Fm-3m, lies 50 meV per atom below the crystal.", "At its size, the gap in r²SCAN+rVV10 is typically 20 to 40% too narrow, by our tests, and can be under half the real one."]}, "run_times": {"this_property": ["HSE06 single point with band energies (4 atoms, 108 k-points, bands at 3 k-points): 16 s on 16 vCPUs (Intel Xeon).", "r²SCAN+rVV10 single point with independent-particle optics (4 atoms, 256 k-points, 58 bands, k·p interpolation between the k-points): 34 s on 4 vCPUs (Intel Xeon).", "r²SCAN+rVV10 single point with independent-particle optics (4 atoms, 256 k-points, 1 k-point for the optics, 18 empty bands): 27 s on 4 vCPUs (Intel Xeon).", "Together these used 8.3 vCPU-minutes."]}}